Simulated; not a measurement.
{"material": "amorphous Co₆₅Hf₁₈Nb₁₀Ta₇", "nominal_atomic_percent": {"Co": 65.0, "Hf": 18.0, "Nb": 10.0, "Ta": 7.0}, "how_its_cells_were_made": "The learned potential PET-OMat-S 1.0 cooled 4 melts of about 100 atoms (starting temperature 1900 to 2100 K) at 15 to 17 K/ps, with its pressure corrected to DFT's, to 45% of their starting temperature, and then to 300 K in a few ps. VASP, in r²SCAN at one k-point, with collinear spin from a ferromagnetic start, then relaxed each glass's atoms and volume at 0 K. So fast a quench leaves more disorder than a real glass has, and the composition may really crystallise or unmix.", "cell": "Number 2 of 4. One cell's values scatter about the glass's.", "atoms_in_the_cell": {"Co": 65, "Hf": 18, "Nb": 10, "Ta": 7}, "structure": {"method": "A learned potential's quench, relaxed in r²SCAN by VASP.", "cubic_cell_side_angstrom": 11.111, "positions_angstrom": {"Co": [[11.03, 0.92, 6.58], [8.89, 5.45, 1.05], [6.99, 4.7, 10.97], [9.63, 3.77, 7.25], [5.32, 8.38, 7.54], [10.81, 4.08, 0.89], [10.87, 6.07, 2.31], [7.92, 5.35, 7.67], [10.56, 1.96, 2.36], [8.23, 1.02, 2.89], [10.27, 2.03, 10.66], [2.83, 9.04, 6.8], [2.25, 8.44, 4.22], [0.98, 4.54, 9.98], [6.5, 1.8, 10.36], [9.42, 8.09, 0.92], [9.7, 9.43, 3.14], [0.24, 3.71, 5.55], [3.7, 4.94, 2.91], [3.43, 0.26, 2.54], [5.54, 3.29, 1.06], [0.82, 9.82, 8.03], [6.72, 2.39, 4.11], [5.32, 4.39, 4.77], [6.95, 3.7, 8.87], [8.75, 8.46, 5.33], [6.12, 1.02, 1.81], [8.05, 7.88, 7.79], [4.9, 3.8, 9.95], [4.6, 1.99, 5.64], [2.83, 7.89, 0.13], [6.81, 3.21, 6.55], [3.66, 6.24, 5.29], [10.25, 0.4, 3.97], [1.19, 10.77, 2.84], [5.41, 6.65, 3.34], [1.72, 0.49, 9.8], [6.87, 0.8, 6.41], [8.29, 0.08, 10.56], [8.0, 4.52, 5.0], [8.13, 10.58, 4.62], [3.24, 7.19, 2.66], [2.91, 3.9, 4.95], [2.79, 2.99, 9.29], [5.84, 10.5, 10.94], [7.55, 8.75, 10.47], [10.35, 8.17, 6.99], [8.45, 6.6, 10.0], [5.11, 8.3, 10.57], [6.78, 9.43, 6.1], [2.55, 2.77, 6.88], [10.37, 6.24, 8.4], [3.25, 5.48, 9.57], [3.14, 10.69, 4.73], [2.29, 10.45, 0.75], [10.45, 0.05, 9.18], [10.85, 7.64, 4.43], [4.77, 10.63, 6.68], [1.4, 3.82, 2.77], [3.61, 6.86, 7.57], [0.91, 9.34, 10.45], [10.79, 6.54, 10.88], [1.3, 7.38, 6.38], [6.75, 8.7, 3.67], [3.21, 3.75, 0.57]], "Hf": [[1.42, 2.04, 0.85], [4.54, 9.22, 1.85], [8.64, 6.94, 3.29], [6.64, 6.58, 5.8], [1.52, 5.04, 7.29], [0.52, 9.88, 5.35], [1.39, 1.71, 4.42], [6.04, 6.46, 9.13], [4.15, 2.52, 3.03], [10.37, 10.85, 0.91], [0.34, 2.42, 8.46], [4.61, 4.42, 7.25], [5.05, 1.61, 8.24], [3.57, 9.77, 9.23], [8.99, 2.03, 5.44], [8.33, 2.61, 0.94], [4.12, 1.21, 0.07], [0.84, 8.36, 1.99]], "Nb": [[9.85, 4.07, 3.34], [6.86, 7.15, 1.08], [6.7, 10.19, 8.68], [4.62, 5.89, 0.71], [2.44, 0.46, 7.08], [9.87, 5.94, 5.9], [6.76, 4.63, 2.74], [1.81, 5.71, 0.99], [8.42, 1.7, 8.54], [4.59, 8.59, 4.98]], "Ta": [[5.71, 0.04, 4.16], [9.79, 8.76, 9.48], [1.38, 5.88, 4.21], [9.45, 4.31, 9.77], [1.45, 7.38, 9.08], [7.56, 9.95, 1.77], [9.12, 10.46, 7.03]]}}, "density": {"method": "The volume that VASP's r²SCAN gave after the learned potential's quench.", "known_error": "Against 31 measured amorphous metals it was 3% high on average, and its root-mean-square error in a change was 9%.", "g_per_cm3": 11.2}}